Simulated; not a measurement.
{"formula": "CH6BeBr3P", "space_group": "Pc", "property": "orbital make-up of the electronic states", "method": {"name": "r²SCAN+rVV10, with Löwdin's projections of the states", "program": "our DFT code", "known_error": "In our tests on 61 crystals, our DFT code and VASP agreed within 0.05 eV on a centre and 1 point on a share nine times in ten, but another choice of orbitals often changes a share by 10 to 60% of itself, and typically moves a centre by 0.1 eV, or by 0.3 for an early metal's d and 0.7 for a metal's p."}, "notes": ["Our DFT code projects the states on free atoms' orbitals, made orthogonal by Löwdin's method, and our own script averages over energy, so counts and shares are approximate.", "A shell's centre is the mean energy of the middle 80% of its filled states, over all its element's atoms, and its marks are the means around their 10% and 90% points. Its count includes its share of the bonds, so a formally empty shell has one too.", "Energies are from the valence-band top, and states are counted down to −12 eV, or −17 for C 2p, P 3p and Br 4p. A shell may have gaps between its marks, so its centre is a mean and needn't be a level. Weight in a distant band can pull a mark far out, and the centre too.", "The shares of the highest filled and the lowest empty state are means over any states that are degenerate with them. Those within 0.3 eV can differ, since a flatter band nearby can outweigh that state.", "These states are calculated without spin–orbit coupling, which would split Br 4p.", "The remaining notes are on the crystal's structure and ground state.", "The gap in r²SCAN+rVV10 is typically 20 to 30% too narrow, by our tests."], "caution": "Some of these results are doubtful; see the notes after them.", "structure": {"cell": {"a": 7.933, "b": 5.797, "c": 17.524, "beta": 110.64}, "sites": [["Be", "2a", 0, 0.2302, 0], ["Be", "2a", 0.2414, 0.2588, 0.6447], ["C", "2a", 0.4686, 0.0685, 0.3614], ["C", "2a", 0.748, 0.4429, 0.1611], ["P", "2a", 0.4898, 0.0557, 0.4659], ["P", "2a", 0.7446, 0.4717, 0.2622], ["H", "2a", 0.3358, -0.0058, 0.8237], ["H", "2a", 0.388, 0.2311, 0.4834], ["H", "2a", 0.4309, 0.1538, 0.9867], ["H", "2a", 0.4831, 0.2479, 0.3464], ["H", "2a", 0.5721, 0.0387, 0.8518], ["H", "2a", 0.5692, 0.496, 0.2628], ["H", "2a", 0.6692, 0.0874, 0.5168], ["H", "2a", 0.768, 0.3879, 0.6388], ["H", "2a", 0.6203, 0.3703, 0.1219], ["H", "2a", 0.8191, 0.2753, 0.3089], ["H", "2a", 0.8478, 0.3394, 0.8034], ["H", "2a", 0.8592, 0.3305, 0.1628], ["Br", "2a", 0.0087, 0.0112, 0.6021], ["Br", "2a", 0.0346, 0.0371, 0.9021], ["Br", "2a", 0.2297, 0.4798, 0.0459], ["Br", "2a", 0.2231, 0.4314, 0.7486], ["Br", "2a", 0.4886, 0.0685, 0.6641], ["Br", "2a", 0.7495, 0.42, 0.9617]], "relaxed_in": "r²SCAN+rVV10", "starting_structure": "a calculated one from the Alexandria database"}, "values": {"filled_shells": {"C 2p": {"electrons_per_atom": 3.5, "centre_eV": null, "lower_mark_eV": null, "upper_mark_eV": -3.7}, "P 3p": {"electrons_per_atom": 2.9, "centre_eV": null, "lower_mark_eV": null, "upper_mark_eV": -3.4}, "H 1s": {"electrons_per_atom": 0.8, "centre_eV": -5.37, "lower_mark_eV": -10.3, "upper_mark_eV": -3.8}, "Br 4p": {"electrons_per_atom": 5.4, "centre_eV": -1.17, "lower_mark_eV": -3.2, "upper_mark_eV": -0.2}}, "shares_within_0.3_eV_of_the_valence_band_top_percent": {"Br 4p": 97, "P 3p": 1, "C 2p": 1, "the rest": 1}, "shares_within_0.3_eV_of_the_conduction_band_bottom_percent": {"H 1s": 26, "P 3p": 21, "Br 4p": 2, "C 2p": 2, "the rest": 49}, "shares_of_the_highest_filled_state_percent": {"Br 4p": 97, "P 3p": 1, "C 2p": 1, "the rest": 1}, "shares_of_the_lowest_empty_state_percent": {"H 1s": 27, "P 3p": 17, "Br 4p": 2, "C 2p": 1, "the rest": 54}}, "ground_state": {"method": "r²SCAN+rVV10", "program": "our DFT code", "energy_above_hull_meV_per_atom": 0, "magnetic_order": "none"}, "notes_on_the_results": {"notes": ["Part of C 2p lies far down, among the s bands, which pull its lower mark down to −6.5 eV, and can pull its centre too, which comes out at −4.63 eV, so neither is given as a value.", "Part of P 3p lies far down, among the s bands, which pull its lower mark down to −7.7 eV, and can pull its centre too, which comes out at −5.14 eV, so neither is given as a value.", "The rest of the states lies in shells that aren't named, such as most elements' outer s, or in no orbital, as between the atoms. At the conduction-band bottom it is so large that the named shells are a poor description.", "The remaining notes are on the crystal's structure and ground state.", "The crystal's relaxation moved far from the starting structure."]}, "run_times": {"this_property": ["Our DFT code, r²SCAN+rVV10 single point with density of states (48 atoms, 60 k-points, 280-point k-mesh for the density of states): 2.9 min on 16 vCPUs (AMD EPYC)."]}}